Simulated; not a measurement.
{"formula": "Co2SiO4", "space_group": "Pnma", "property": "relaxed structure and formation energy", "method": {"name": "r²SCAN+U (U = 2.3 eV on Co)", "program": "dft", "known_error": "On oxides and halides with a U in our tests, it missed measured formation enthalpies by 0.03 eV per atom and volumes by 1% on average. Its competing phases and elements may have used any of our builds. Put on one zero, their energies agreed within 0.13 meV per atom in nine of ten, but about one magnetic run in fifty ended in another state."}, "notes": ["A learned potential took the relaxation's first steps, and DFT finished it. No distortion of lower symmetry was looked for, except any that an order of spins or orbitals brings, so the crystal may be unstable against one.", "The hull is built from a list of measured and predicted phases of these elements, in the same method. Most of those were relaxed by a learned potential and then loosely by DFT, which in a few left the potential's cell as it was.", "The energies of the metals with a U, and of O₂, F₂ and Cl₂, each have a shift that is fitted to measured formation enthalpies.", "A label such as Co1 counts that element's sites, in the structure's order.", "The formation energy is relative to Co's fitted energy, diamond Si and O₂'s fitted energy.", "In our tests on oxides, the gap in r²SCAN with a U missed measured ones by 0.5 eV on average, and was about as often too wide as too narrow.", "r²SCAN+U can choose the wrong magnetic order, or give one to a crystal that really has none."], "caution": "Some of these results are doubtful; see the notes after them.", "values": {"formation_energy_eV_per_atom": -2.073, "energy_above_hull_meV_per_atom": 0, "band_gap_eV": 2.99, "gap_is_direct": true, "least_direct_gap_eV": 2.99, "density_g_per_cm3": 4.7, "volume_Å3_per_atom": 10.6, "magnetic_order": "antiferromagnetic", "kind_of_order_is_decided_in_this_method": true, "net_moment_μB_per_formula_unit": 0.0, "dimensions_of_bonding": 3, "is_polar": false, "nearest_neighbours_Å": {"Si–O": 1.62, "Co–O": 2.05}, "neighbours": {"Co1": "6 O (2 at 2.10, 2 at 2.11 and 2 at 2.17 Å) [CoO₆ octahedron, angles 74 to 106°]", "Co2": "6 O at 2.05 to 2.24 Å [CoO₆ octahedron, angles 71 to 112°]", "Si": "4 O (1 at 1.62, 2 at 1.64 and 1 at 1.66 Å) [SiO₄ tetrahedron, angles 102 to 116°]", "O1": "1 Si at 1.66 Å and 3 Co (1 at 2.05 and 2 at 2.10 Å)", "O2": "1 Si at 1.62 Å and 3 Co (2 at 2.11 and 1 at 2.20 Å)", "O3": "1 Si at 1.64 Å and 3 Co (1 at 2.07, 1 at 2.17 and 1 at 2.24 Å)"}, "shortest_distances_of_other_pairs_Å": {"Co–Si": 2.73, "Co–Co": 3.01, "Si–Si": 3.67}, "lowest_mixture_of_other_formulas": [{"formula": "CoSiO3", "space_group": "Pbca", "share_of_atoms": 0.714, "formation_energy_eV_per_atom": -2.382, "structure_is_from": "the Materials Project"}, {"formula": "CoO", "space_group": "P6_3mc", "share_of_atoms": 0.286, "formation_energy_eV_per_atom": -1.233, "structure_is_from": "the Materials Project"}], "energy_above_that_mixture_meV_per_atom": -20}, "measured": ["Measured at 300 K: a = 10.300 Å, b = 6.003 Å and c = 4.782 Å (Sazonov et al., Acta Crystallographica B, 2008; COD 2104226). The relaxed volume is 0.4% larger. In the measured cell, the relaxed fractional coordinates put every atom within 0.03 Å of its measured place.", "The measured bulk modulus is 148.2 GPa, at room temperature, from the elastic constants, on a single crystal (quoted by Lin and Chen, European Journal of Mineralogy, 2011).", "The measured isotropic shear modulus is 62 GPa, at room temperature, from the elastic constants, on a single crystal (quoted by Lin and Chen, European Journal of Mineralogy, 2011).", "The measured Debye temperature is 548 K, from the elastic constants, on a single crystal (assessed by Robie, USGS Open-File Report 88-663, 1988).", "The measured melting point is 1688 K, in air (quoted by Tang, thesis, 2012).", "The measured heat capacity is 19.06 J/(K·mol of atoms), at 298 K (assessed by Robie and Hemingway, U.S. Geological Survey Bulletin 2131, 1995).", "The measured standard entropy is 20.37 J/(K·mol of atoms), at 298 K (assessed by Robie and Hemingway, U.S. Geological Survey Bulletin 2131, 1995).", "The measured elastic constants include C₁₁ = 194.7 GPa, C₁₂ = 103.2 GPa, C₁₃ = 101.6 GPa, C₃₃ = 307.8 GPa, C₄₄ = 63.9 GPa and C₆₆ = 46.7 GPa, on a single crystal (quoted by Lin and Chen, European Journal of Mineralogy, 2011). In this crystal's measurements the axes have been renamed where needed, so that they should be the calculated cell's. The papers may name them otherwise.", "Measured: density 4.719 g/cm³ (olivine, from X-ray cell).", "Measured: density 4.68 g/cm³.", "Measured: density 4.63 g/cm³ (orthorhombic, 298 K).", "Measured: formation enthalpy -353 kcal/mol (single crystal, 298 K).", "Measured: formation enthalpy -1398.7 kJ/mol (orthorhombic, 298 K).", "Measured: formation enthalpy -1412 kJ/mol (olivine, 298.15 K).", "Measured: volume 10.56 Å³/atom (300 K, diffraction)."], "structure": {"cell": {"a": 10.265, "b": 6.027, "c": 4.799}, "sites": [["Co", "4a", 0, 0, 0], ["Co", "4c", 0.2207, 0.25, 0.4899], ["Si", "4c", 0.4039, 0.25, 0.9274], ["O", "4c", 0.0507, 0.25, 0.716], ["O", "4c", 0.408, 0.25, 0.2652], ["O", "8d", 0.165, 0.5343, 0.2806]], "relaxed_in": "r²SCAN+U (U = 2.3 eV on Co)", "before_relaxation": {"source": "a measured one from the Crystallography Open Database", "space_group": "Pnma", "cell": {"a": 10.3, "b": 6.003, "c": 4.782}, "sites": [["Co", "4a", 0, 0, 0], ["Co", "4c", 0.2235, 0.25, 0.4914], ["Si", "4c", 0.4051, 0.25, 0.9282], ["O", "4c", 0.0513, 0.25, 0.7156], ["O", "4c", 0.408, 0.25, 0.2671], ["O", "8d", 0.1642, 0.5336, 0.2817]]}}, "notes_on_the_results": {"notes": ["Through its 6 O, Co1 shares edges with 4 Co and 2 Si, and corners with 4 Co (Co–O–Co 116 to 124°) and 2 Si. Through its 6 O, Co2 shares edges with 2 Co and 1 Si, and corners with 8 Co (Co–O–Co 116 to 130°) and 4 Si. Through its 4 O, Si shares edges with 3 Co, and corners with 6 Co.", "The CoO in the mixture lies 4 meV per atom below its usual form, which is in space group Fm-3m (COD 1533087).", "Another structure of this formula, one from the Materials Project in space group Fd-3m, lies 25 meV per atom above the crystal.", "The relaxed crystal is itself among the listed phases, and the Materials Project or the COD lists a sample in its space group.", "Occupations of the d shells' natural orbitals, out of 1 for each spin, with U = 2.3 eV on Co: Co1, majority 1.00 × 4, 0.99 and minority 0.99 × 2, 0.13, 0.11, 0.03; Co2, majority 1.00 × 4, 0.99 and minority 1.00, 0.99, 0.10 × 2, 0.04.", "The electrons with a U may settle in several states, and this is the lowest that a search found in this cell.", "The band gap is direct, at a point near k = (0.33, 0, 0.11). The conduction bands are as low at Γ, to within 0.01 eV. Here k is in the reciprocal axes of the conventional cell."]}, "run_times": {"relaxation_and_ground_state": ["The learned potential PET-OMat, first guess at the structure, which DFT may not use (28 atoms): 12 s on 4 vCPUs (Intel Xeon).", "r²SCAN+U single point, 11 runs (28 atoms): from 16 s (16 k-points, spin-polarised, light settings) to 45 s (36 k-points, spin-polarised) on 4 vCPUs (AMD EPYC), summing to 5.3 min.", "r²SCAN+U single point, 36 runs (spin-polarised): from 8 s (28 atoms, 36 k-points, light settings) to 49 s (28 atoms, 120 k-points) on 16 vCPUs, summing to 10 min.", "r²SCAN+U search for the lowest filling of the orbitals, 2 runs (28 atoms, 8 k-points, spin-polarised, light settings): 28 s to 6.3 min each on 4 vCPUs (AMD EPYC).", "r²SCAN+U relaxation (28 atoms, 36 k-points, spin-polarised, 6 steps): 21 s on 16 vCPUs (AMD EPYC).", "r²SCAN+U single point with band energies, 2 runs (28 atoms, 120 k-points, spin-polarised): 30 s (bands at 37 k-points) and 47 s (bands at 93 k-points) on 16 vCPUs (AMD EPYC).", "Together these used 4.0 vCPU-hours."]}}